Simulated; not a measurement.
{"formula": "KMgCl3", "space_group": "P4/mbm", "property": "Seebeck coefficient against doping and temperature", "of": {"carriers": "electrons"}, "method": {"name": "Boltzmann equation at a constant relaxation time, on HSE06's bands with spin–orbit coupling, as our own script fitted them to its levels and r²SCAN's", "program": "The DFT code and BoltzTraP2 26.3.1", "known_error": "In our only tests with gaps over 1 eV in r²SCAN, on three oxides and TiCoSb, whose gaps reach 2.2 eV, it fell short of all 14 measured coefficients, typically by a third."}, "notes": ["BoltzTraP2 interpolated the bands from 112 k-points that symmetry leaves distinct, and misses further points near the edges by about 3 meV.", "Each mass is that of one parabolic band with as many electrons and the same conductivity or Seebeck coefficient.", "The values without an axis are for grains of all orientations side by side.", "While one sign of carrier conducts, the coefficient depends on how the relaxation time changes with energy, and not on its length. The second set of values has scattering in proportion to the density of states, which in doped crystals missed measurements by more, nearly always falling short, and sometimes had the wrong sign.", "The highest power factor is sought among the dopings of 10¹⁷ to 10²¹ per cm³ that give the coefficient the carriers' own sign, and leave the Fermi level within 0.5 eV of the gap.", "Doping only moves the Fermi level in the static crystal's bands, which is crude at 10²¹ per cm³. Phonon drag and polarons are left out, and whether the crystal can be so doped or so heated isn't calculated.", "The remaining notes are on the crystal's structure and ground state.", "The gap of a halide in r²SCAN is typically 25 to 35% too narrow, by our tests."], "caution": "Some of these results are doubtful; see the notes after them.", "values": {"net_doping_per_cm3": [1e+18, 1e+19, 1e+20, 1e+21], "seebeck_coefficient_microvolt_per_K": {"300 K": [-374, -187, -55, null], "600 K": [-464, -270, -104, null], "900 K": [-518, -322, -144, null]}, "seebeck_coefficient_with_scattering_by_density_of_states_microvolt_per_K": {"300 K": [-325, -145, -34, null], "600 K": [-415, -223, -69, null], "900 K": [-467, -272, -100, null]}, "seebeck_coefficient_by_axis_microvolt_per_K": {"a": {"300 K": [-374, -186, -55, null], "600 K": [-464, -270, -104, null], "900 K": [-518, -321, -143, null]}, "c": {"300 K": [-375, -187, -56, null], "600 K": [-465, -271, -105, null], "900 K": [-519, -323, -145, null]}}, "conductivity_over_relaxation_time_1e18_per_ohm_m_s": {"300 K": [0.07, 0.69, 6.5, null], "600 K": [0.068, 0.67, 6.4, null], "900 K": [0.066, 0.65, 6.3, null]}, "conductivity_over_relaxation_time_by_axis_1e18_per_ohm_m_s": {"a": {"300 K": [0.068, 0.67, 6.3, null], "600 K": [0.065, 0.65, 6.2, null], "900 K": [0.063, 0.63, 6.0, null]}, "c": {"300 K": [0.075, 0.75, 7.1, null], "600 K": [0.073, 0.73, 7.0, null], "900 K": [0.071, 0.71, 6.8, null]}}, "fermi_level_above_the_conduction_band_bottom_eV": {"300 K": [-0.05, 0.03, 0.19, null], "600 K": [-0.15, -0.02, 0.18, null], "900 K": [-0.27, -0.09, 0.15, null]}, "conductivity_mass_in_electron_masses": {"300 K": [0.4, 0.41, 0.43, null], "600 K": [0.42, 0.42, 0.44, null], "900 K": [0.43, 0.43, 0.45, null]}, "seebeck_mass_in_electron_masses": {"300 K": [0.4, 0.4, 0.4, null], "600 K": [0.4, 0.4, 0.41, null], "900 K": [0.4, 0.4, 0.41, null]}, "highest_power_factor_over_relaxation_time_1e10_W_per_m_K2_s": {"300 K": 2.6, "600 K": 7.2, "900 K": 13}, "doping_at_that_power_factor_per_cm3": {"300 K": 2e+19, "600 K": 6e+19, "900 K": 1e+20}, "seebeck_coefficient_at_that_power_factor_microvolt_per_K": {"300 K": -130, "600 K": -134, "900 K": -136}, "gap_of_these_bands_eV": 5.97}, "structure": {"cell": {"a": 6.912, "c": 5.058}, "sites": [["K", "2c", 0, 0.5, 0.5], ["Mg", "2a", 0, 0, 0], ["Cl", "2b", 0, 0, 0.5], ["Cl", "4g", 0.2006, 0.7006, 0]], "relaxed_in": "r²SCAN", "starting_structure": "a calculated one from the Materials Cloud three-dimensional crystals database, as copied in the data set Massive Atomic Diversity"}, "ground_state": {"method": "r²SCAN", "program": "dft", "energy_above_hull_meV_per_atom": 13, "magnetic_order": "none"}, "notes_on_the_results": {"notes": ["The bands are r²SCAN's, corrected by a fit to HSE06's own levels at 55 k-points. Near the edges the fit misses a point that is left out of it by about 2 meV, on average.", "The bands have a gap of 5.97 eV, against a gap of 5.44 eV in r²SCAN with spin–orbit coupling.", "Within 0.3 eV of their bottom, the conduction bands have minima at Γ (one valley).", "A null Seebeck coefficient at one doping is where the Fermi level would lie over 0.5 eV beyond the gap, which wasn't calculated.", "The remaining notes are on the crystal's structure and ground state.", "The crystal lies 13 meV per atom above another structure of this formula, one from Alexandria in space group Pnma."]}, "run_times": {"this_property": ["r²SCAN+SOC single point with band energies, 3 runs (10 atoms, 48 k-points): from 7 s (bands at 19 k-points) to 18 s (bands at 106 k-points) on 16 vCPUs (AMD EPYC), summing to 35 s.", "r²SCAN+SOC single point with band energies (10 atoms, 48 k-points, bands at 7 k-points): 10 s on 4 vCPUs (AMD EPYC).", "Gaussian-process model of a hybrid's correction to the bands, 3 runs: 1 to 2 s each on 4 vCPUs (AMD EPYC), summing to 5 s.", "HSE06+SOC single point with band energies, 2 runs (10 atoms, 16 k-points, light settings): 81 s (bands at 20 k-points) and 85 s (bands at 28 k-points) on 16 vCPUs (AMD EPYC).", "BoltzTraP2, band interpolation and Boltzmann transport (10 atoms, 12 bands, 112 irreducible k-points): 4 s on 4 vCPUs (AMD EPYC).", "BoltzTraP2, band interpolation and search for valleys (10 atoms, 12 bands, 112 irreducible k-points): 2 s on 4 vCPUs (AMD EPYC).", "Together these used 55 vCPU-minutes."]}}